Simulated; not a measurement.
{"formula": "Sc2TiAs3", "space_group": "I4/mmm", "property": "magnetic ground state among collinear orders", "method": {"name": "r²SCAN", "program": "dft", "known_error": "On metals with no moment on V to Ni or in an f shell in our tests, it told rightly whether a magnet has a net moment or is an antiferromagnet in 4 of 7, gave moments to 7 of 18 that have no magnetic order, and made weak magnets' moments several times too large. Its competing phases and elements may have used any of our builds. Put on one zero, their energies agreed within 0.13 meV per atom in nine of ten, but about one magnetic run in fifty ended in another state."}, "notes": ["The moments are spins alone, and a site's is that within a sphere whose radius is about 0.4 of its atom's shortest bond."], "caution": "Some of these results are doubtful; see the notes after them.", "structure": {"cell": {"a": 3.8, "c": 16.059}, "sites": [["Sc", "4e", 0, 0, 0.3331], ["Ti", "2a", 0, 0, 0], ["As", "2b", 0, 0, 0.5], ["As", "4e", 0, 0, 0.1625]], "relaxed_in": "r²SCAN", "starting_structure": "a calculated one from the Alexandria database"}, "values": {"magnetic_order": "antiferromagnetic", "kind_of_order_is_decided_in_this_method": false, "net_moment_μB_per_formula_unit": 0.0, "site_moments_μB": {"Ti": [0.19, -0.19]}, "list_of_orders": [{"order": "the ground state's order (spins opposed in half of the Ti–Ti pairs at 3.80 Å)", "energy_meV_per_magnetic_atom": -1.3}, {"order": "no moments", "energy_meV_per_magnetic_atom": 0}]}, "ground_state": {"method": "r²SCAN", "program": "dft", "energy_above_hull_meV_per_atom": 56}, "notes_on_the_results": {"notes": ["By their coarse meshes of k-points, the list's energies can be several meV off.", "The magnetic order is undecided, since the lowest states are too close to rank with confidence. The values are for one of them. Spins are opposed in half of the Ti–Ti pairs at 3.80 Å and in all at 5.37 Å. The spins form alternating (101) layers, 3.7 Å apart. Only some starts reach its moments, and DFT often gives such a metal moments that the real one lacks, so this one's may not be real.", "This is the lowest state found from six collinear starts. The list's distances and energies, per Ti, are from rougher runs with fewer k-points, on the structure relaxed from parallel spins. With the full k-points, and relaxed only where that promised a gain, this state lies 1.2 meV per Ti below the state without moments. Relaxing this order promised next to no gain, so its structure is the one to which the parallel start relaxed."]}}